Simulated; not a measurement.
{"material": "amorphous SiO₂/largely crystalline HfO₂ with an oxide layer of 50% Al and 50% Eu", "family": "dipole layers between amorphous silica and largely crystalline hafnia", "design": {"dopant": "Eu", "codopant": "Al", "share": 50}, "added_cations_1e14_per_cm2": {"Al": 3.63, "Eu": 3.63}, "method": "Learned potentials made this structure. NEP89 quenched the two films, and PET-MAD relaxed them, and then, with every mass set to 25 u, melted the middle of the stack at 5000 K, held it at 3200 K for 4.5 ps, cooled it to 1400 K in 9 ps and then to 100 K, and relaxed it. r²SCAN in VASP at 420 eV (PAW, Γ point, dipole correction) then relaxed it for up to 12 steps, towards 0.12 eV/Å. Atoms tagged 0 stayed where the potentials put them, and those tagged 2 moved as one body. A threshold shift is the vacuum step of a blank, which is the same stack with a layer of HfO₂, less this stack's. The learned potential is poor for open 4f shells, so it melted Y in place of Eu, and only the DFT relaxation tells the two apart. There Eu is trivalent, with its 4f electrons held in the core, so their levels are left out of the gap. Our DFT code has no PAW file of Eu, Gd or Yb with 4f in the core, so VASP calculated these cells. The undoped ones are our DFT code's.", "check_against_measurements": "This method missed its check: for six elements, differences between mean shifts were 0.32 V off, where 0.25 was allowed and predicting no change gives 0.44. That supports a large change's direction, and not its size. The other quantities are unchecked. Measured with Al alone, in other stacks: +40 mV for each 10¹⁴/cm² (Suarez-Segovia et al., IEEE Electron Device Letters), and +0.12 V for 0.56 nm of its oxide (Zheng et al., IEEE Transactions on Electron Devices, 2022). No measured shift was compared for Eu.", "limits": "There is no silicon channel, gate metal or fixed charge, and the layer was put at the interface by hand. The potentials have no explicit long-range electrostatics. PET-MAD's energies favour large dipoles more than r²SCAN's do, so it probably exaggerates differences between layers. The slab's free faces can set its gap. The melt's height is fixed by an assumed volume for each oxide, which the added thickness mostly repeats.", "note": "This is one small glass. Its step scatters from glass to glass by 0.6 to 1.2 V, depending on the layer, so only the mean of many is a prediction. A state's shares are of its weight inside VASP's PAW spheres, and another division would give other shares.", "zero_of_the_shifts": "The blank only adds HfO₂ to HfO₂, which should shift nothing, yet its vacuum step lies 0.26 ± 0.05 V from that of the stack with no layer, for an unknown cause. So the zero of these shifts is unsure by about that much, and those from the blank were mostly more negative than the measured ones. This layer's mean shift is negative from the blank and positive from the stack with no layer, so the calculation doesn't show which way it moves a threshold.", "threshold_shift_of_all_cells_V": {"mean": -0.202, "standard_error": 0.072, "cells": 128, "mean_from_the_stack_with_no_layer": 0.062}, "r2SCAN": {"vacuum_step_hafnia_less_silica_eV": -2.531, "slab_gap_eV": 3.28, "highest_filled_state_shares": {"O": 0.92, "Si": 0.0, "Hf": 0.0, "Al": 0.01, "Eu": 0.07}, "lowest_empty_state_shares": {"O": 0.17, "Si": 0.0, "Hf": 0.83, "Al": 0.0, "Eu": 0.0}, "threshold_shift_V": 0.635, "largest_force_left_eV_per_angstrom": 0.1, "dopants": {"Al": {"effective_coordination_number": 4.08, "oxygen_bond_angstrom": 1.767, "share_of_its_oxygens_on_Si": 0.35, "share_of_its_oxygens_on_Hf": 0.53}, "Eu": {"effective_coordination_number": 5.29, "oxygen_bond_angstrom": 2.295, "share_of_its_oxygens_on_Si": 0.44, "share_of_its_oxygens_on_Hf": 0.72}}, "Si_O_Si_bridges": 40, "oxygens_on_one_Si": 16, "O_O_bonds": 0}, "structure_from_the_learned_potentials": {"cell_angstrom": [10.5, 10.5, 29.0], "elements": "O O O O Si Si O Si Si Si Si O O Si O O O O Si O O O Si O O O Si Si O Si Si Si Si O O O O Si O O O Si O Si O O O O Si O O O O O O Si Si O Si O O O O O Si O O O O Si O O Hf O O O O O O O O O O O O O O Hf O Hf O Hf O O Hf O O O O O Hf Hf O Hf O O O O O Hf O Hf Hf Hf O Hf O Hf O Hf O O O O O O Hf Hf Hf O Hf O O O Hf Hf Hf O O O O Hf Hf O O O O Al O O O O O Al O Eu Eu Al O O O Al Eu Eu", "tags": "11100110101111110100100100100100010101110111101110000011010011101010010111211112112221122211221212112121222222211222121212121112221211212112111211111111111111111111", "positions_angstrom": [[1.921, 2.881, 10.336], [1.139, 5.113, 11.355], [2.79, 2.598, 15.536], [1.158, 9.436, 7.395], [10.282, 9.322, 8.202], [7.708, 6.331, 12.162], [4.717, 7.184, 13.588], [3.871, 9.848, 6.71], [3.288, 1.774, 14.152], [7.702, 5.45, 6.661], [4.087, 0.14, 9.608], [4.181, 6.715, 11.065], [2.618, 5.942, 13.254], [9.768, 8.18, 13.027], [9.619, 7.735, 14.616], [3.361, 0.251, 14.794], [6.388, 6.367, 6.462], [0.358, 1.022, 11.094], [8.786, 3.986, 9.054], [4.925, 8.612, 6.54], [10.319, 4.404, 9.301], [4.45, 1.598, 9.031], [5.206, 7.167, 7.223], [8.124, 0.303, 10.859], [5.641, 7.363, 8.788], [8.546, 9.056, 5.622], [4.121, 6.074, 12.596], [4.771, 2.083, 7.518], [7.656, 3.997, 5.927], [1.292, 4.334, 9.957], [1.164, 9.407, 5.784], [3.706, 4.853, 8.118], [9.131, 0.048, 6.025], [4.885, 4.937, 9.264], [3.899, 6.18, 7.182], [8.179, 3.424, 10.434], [9.299, 10.493, 7.654], [8.482, 3.532, 12.026], [6.422, 10.273, 12.816], [9.518, 5.882, 16.57], [9.624, 7.906, 7.741], [9.697, 10.38, 11.064], [0.26, 5.225, 14.042], [6.493, 0.38, 11.326], [5.459, 10.058, 10.29], [0.422, 7.996, 5.376], [2.896, 0.387, 10.698], [6.72, 6.151, 10.909], [5.361, 6.315, 10.018], [3.931, 3.467, 7.286], [6.352, 2.299, 7.386], [4.395, 0.877, 6.475], [0.125, 0.099, 5.318], [2.744, 9.601, 5.525], [8.207, 1.246, 15.241], [1.878, 1.535, 11.249], [9.46, 7.758, 6.105], [9.894, 9.733, 12.582], [7.792, 2.586, 6.732], [8.871, 6.288, 5.885], [4.835, 2.195, 13.91], [5.888, 1.88, 11.334], [7.223, 6.169, 13.681], [8.246, 1.367, 5.742], [6.293, 4.883, 16.632], [8.867, 2.793, 7.943], [2.385, 1.896, 12.8], [2.251, 5.004, 8.817], [7.91, 5.144, 8.267], [1.085, 5.868, 12.773], [3.472, 9.816, 8.298], [10.225, 9.426, 9.821], [4.075, 2.641, 17.532], [4.302, 7.43, 16.873], [1.396, 9.546, 23.679], [4.915, 6.197, 19.329], [10.175, 6.069, 19.406], [9.518, 3.485, 15.343], [7.191, 2.617, 20.039], [6.638, 6.048, 23.682], [2.536, 9.426, 20.092], [1.703, 7.704, 18.09], [1.71, 7.796, 21.862], [9.453, 9.551, 23.629], [9.45, 6.055, 23.637], [0.498, 1.375, 15.011], [10.272, 3.502, 18.064], [5.491, 0.798, 23.251], [4.24, 4.305, 21.669], [8.082, 6.051, 22.16], [5.294, 9.695, 19.481], [5.94, 7.922, 19.933], [4.24, 0.798, 21.664], [6.966, 4.3, 21.866], [8.475, 6.428, 18.295], [6.965, 0.799, 21.866], [2.242, 6.033, 19.984], [4.196, 6.058, 23.627], [9.562, 8.199, 17.913], [2.348, 4.246, 17.98], [5.494, 4.3, 23.254], [1.633, 0.418, 16.195], [6.964, 7.8, 21.869], [6.018, 4.373, 19.902], [1.714, 0.798, 21.862], [9.493, 0.8, 21.676], [9.452, 2.549, 23.631], [6.639, 9.55, 23.682], [1.711, 4.302, 21.856], [2.828, 9.547, 22.146], [4.197, 9.551, 23.619], [1.553, 0.518, 19.476], [0.414, 7.525, 16.35], [0.248, 0.798, 23.257], [9.492, 4.302, 21.677], [5.49, 7.799, 23.254], [1.737, 2.475, 20.085], [0.248, 4.298, 23.258], [8.52, 7.716, 12.08], [0.246, 7.797, 23.26], [1.564, 8.997, 15.623], [1.395, 6.044, 23.68], [7.838, 9.534, 20.042], [1.395, 2.552, 23.673], [4.726, 4.596, 16.863], [8.207, 0.625, 18.177], [8.669, 5.317, 14.734], [2.831, 6.049, 22.149], [8.081, 9.55, 22.158], [4.198, 2.55, 23.618], [0.941, 4.223, 19.478], [6.639, 2.549, 23.678], [4.584, 3.174, 19.323], [7.106, 4.589, 18.087], [8.083, 2.549, 22.157], [0.841, 7.756, 19.859], [2.83, 2.551, 22.144], [5.823, 1.659, 17.486], [0.048, 9.627, 19.955], [9.493, 7.796, 21.676], [2.799, 1.06, 17.847], [3.17, 6.191, 17.986], [6.608, 0.712, 19.379], [4.24, 7.798, 21.666], [6.938, 7.871, 18.192], [7.215, 3.424, 12.998], [4.702, 4.584, 12.467], [9.51, 1.989, 14.335], [7.128, 3.965, 15.64], [0.351, 0.216, 17.786], [1.86, 6.135, 16.206], [6.867, 6.358, 16.262], [8.891, 5.142, 12.189], [5.576, 3.104, 12.524], [9.575, 2.577, 12.698], [1.031, 4.09, 15.986], [6.266, 0.546, 14.734], [6.007, 7.85, 16.693], [0.604, 7.4, 12.533], [7.469, 6.115, 20.109], [5.755, 9.174, 15.646], [9.288, 9.83, 18.711], [3.738, 8.424, 14.913], [8.343, 2.568, 17.081]]}, "structure_after_r2SCAN": {"cell_angstrom": [10.5, 10.5, 29.0], "elements": "O O O O Si Si O Si Si Si Si O O Si O O O O Si O O O Si O O O Si Si O Si Si Si Si O O O O Si O O O Si O Si O O O O Si O O O O O O Si Si O Si O O O O O Si O O O O Si O O Hf O O O O O O O O O O O O O O Hf O Hf O Hf O O Hf O O O O O Hf Hf O Hf O O O O O Hf O Hf Hf Hf O Hf O Hf O Hf O O O O O O Hf Hf Hf O Hf O O O Hf Hf Hf O O O O Hf Hf O O O O Al O O O O O Al O Eu Eu Al O O O Al Eu Eu", "tags": "11100110101111110100100100100100010101110111101110000011010011101010010111211112112221122211221212112121222222211222121212121112221211212112111211111111111111111111", "positions_angstrom": [[1.932, 2.895, 10.27], [1.222, 5.155, 11.34], [2.831, 2.741, 15.371], [1.158, 9.436, 7.395], [10.282, 9.322, 8.202], [7.742, 6.38, 11.993], [4.796, 7.143, 13.569], [3.871, 9.848, 6.71], [3.222, 1.803, 14.048], [7.702, 5.45, 6.661], [4.085, 0.137, 9.589], [4.194, 6.72, 11.05], [2.608, 6.135, 13.244], [9.725, 8.249, 12.883], [9.486, 7.796, 14.445], [3.139, 0.294, 14.701], [6.388, 6.367, 6.462], [0.35, 1.06, 10.992], [8.786, 3.986, 9.054], [4.925, 8.612, 6.54], [10.299, 4.406, 9.372], [4.45, 1.598, 9.031], [5.206, 7.167, 7.223], [8.13, 0.337, 10.72], [5.641, 7.363, 8.788], [8.546, 9.056, 5.622], [4.135, 6.08, 12.575], [4.771, 2.083, 7.518], [7.656, 3.997, 5.927], [1.301, 4.351, 9.946], [1.164, 9.407, 5.784], [3.706, 4.853, 8.118], [9.131, 0.048, 6.025], [4.876, 4.92, 9.264], [3.899, 6.18, 7.182], [8.083, 3.422, 10.378], [9.299, 10.493, 7.654], [8.422, 3.551, 11.941], [6.512, 10.213, 12.696], [9.311, 5.938, 16.382], [9.624, 7.906, 7.741], [9.687, 10.428, 10.975], [0.195, 5.339, 13.923], [6.529, 0.375, 11.233], [5.462, 10.053, 10.245], [0.422, 7.996, 5.376], [2.902, 0.39, 10.693], [6.731, 6.1, 10.804], [5.352, 6.306, 9.983], [3.931, 3.467, 7.286], [6.352, 2.299, 7.386], [4.395, 0.877, 6.475], [0.125, 0.099, 5.318], [2.744, 9.601, 5.525], [8.253, 1.203, 15.146], [1.867, 1.555, 11.168], [9.46, 7.758, 6.105], [9.846, 9.817, 12.514], [7.792, 2.586, 6.732], [8.871, 6.288, 5.885], [4.784, 2.124, 13.764], [5.938, 1.88, 11.301], [7.206, 6.298, 13.492], [8.246, 1.367, 5.742], [6.109, 4.912, 16.413], [8.867, 2.793, 7.943], [2.313, 1.954, 12.715], [2.251, 5.004, 8.817], [7.91, 5.144, 8.267], [1.084, 5.978, 12.704], [3.472, 9.816, 8.298], [10.243, 9.408, 9.818], [3.864, 2.7, 17.326], [4.11, 7.481, 16.699], [1.058, 9.649, 23.409], [4.699, 6.26, 19.115], [9.955, 6.128, 19.178], [9.366, 3.546, 15.126], [7.001, 2.698, 19.779], [6.3, 6.151, 23.412], [2.225, 9.544, 19.833], [1.484, 7.799, 17.869], [1.372, 7.899, 21.592], [9.116, 9.654, 23.359], [9.112, 6.158, 23.367], [0.508, 1.637, 14.925], [10.127, 3.558, 17.88], [5.153, 0.901, 22.98], [3.903, 4.408, 21.399], [7.745, 6.154, 21.89], [5.032, 9.774, 19.225], [5.714, 8.025, 19.651], [3.902, 0.901, 21.394], [6.628, 4.403, 21.596], [8.252, 6.488, 18.076], [6.627, 0.902, 21.596], [1.993, 6.158, 19.758], [3.858, 6.161, 23.357], [9.368, 8.246, 17.755], [2.186, 4.346, 17.81], [5.157, 4.403, 22.984], [1.438, 0.422, 16.052], [6.627, 7.903, 21.598], [5.773, 4.462, 19.634], [1.376, 0.901, 21.592], [9.155, 0.903, 21.406], [9.114, 2.652, 23.361], [6.301, 9.653, 23.412], [1.373, 4.405, 21.586], [2.49, 9.65, 21.876], [3.86, 9.654, 23.349], [1.252, 0.636, 19.264], [0.208, 7.549, 16.158], [-0.09, 0.901, 22.987], [9.154, 4.405, 21.407], [5.152, 7.902, 22.984], [1.519, 2.587, 19.864], [-0.089, 4.402, 22.988], [8.573, 7.743, 11.846], [-0.092, 7.9, 22.99], [1.272, 9.059, 15.434], [1.057, 6.148, 23.41], [7.535, 9.59, 19.806], [1.057, 2.655, 23.403], [4.554, 4.624, 16.679], [7.909, 0.642, 17.951], [8.517, 5.329, 14.559], [2.493, 6.153, 21.879], [7.743, 9.653, 21.888], [3.86, 2.654, 23.348], [0.756, 4.347, 19.268], [6.301, 2.652, 23.408], [4.405, 3.192, 19.129], [6.916, 4.672, 17.884], [7.745, 2.652, 21.886], [0.55, 7.871, 19.588], [2.492, 2.654, 21.874], [5.564, 1.675, 17.288], [-0.242, 9.728, 19.745], [9.155, 7.9, 21.406], [2.52, 1.166, 17.659], [2.941, 6.297, 17.784], [6.321, 0.805, 19.129], [3.902, 7.901, 21.396], [6.729, 7.926, 17.935], [7.17, 3.525, 12.947], [4.595, 4.548, 12.464], [9.459, 2.014, 14.202], [6.972, 3.977, 15.464], [0.064, 0.305, 17.578], [1.714, 6.237, 16.023], [6.672, 6.383, 16.032], [8.881, 5.151, 12.096], [5.544, 3.106, 12.458], [9.496, 2.548, 12.561], [0.946, 4.087, 15.748], [6.259, 0.535, 14.622], [5.806, 7.861, 16.436], [0.608, 7.509, 12.443], [7.239, 6.222, 19.867], [5.52, 9.2, 15.444], [9.016, 9.891, 18.484], [3.48, 8.381, 14.673], [8.236, 2.644, 16.965]]}, "run_times": ["melt and quench of 2 cells with the learned potential PET-MAD, 64 runs (164 atoms): 2,429 to 6,359 s each on 4 vCPUs (AMD EPYC, Intel Xeon).", "r²SCAN relaxation in VASP, 128 runs (164 atoms): 1,006 to 4,947 s each on 16 vCPUs (AMD EPYC, Intel Xeon).", "HSE06 single point in VASP, 4 runs (164 atoms): 1,212 to 1,855 s each on 16 vCPUs (AMD EPYC)."]}